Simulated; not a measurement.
{"formula": "Ca2Ni7P4", "space_group": "Pmn2_1", "property": "Bader charges", "method": {"name": "r²SCAN, with Bader's analysis of the density", "program": "our DFT code", "known_error": "In our tests on over 100 crystals, our DFT code's and VASP's mean charges of an element differed by 0.01 e in the median, and by about 0.3 e at most, in perchlorates, where our DFT code's match a calculation with all the electrons."}, "notes": ["Sites are numbered by element in the order of the structure's list, and are given only where an element's atoms differ by 0.05 e or more.", "A Bader charge is not an oxidation state: in a salt it's usually smaller, and in an alloy it also counts how the atoms share the space.", "Our own script averages the atoms' charges, and gives any maximum of the density on a bond between two like atoms of a non-metal or metalloid to those atoms.", "Electrons between the atoms, as in an electride, count as an atom's unless the density has a maximum there."], "values": {"mean_charges_e": {"Ca": 1.37, "Ni": 0.01, "P": -0.7}, "charges_of_unlike_sites_e": {"Ni1": 0.05, "Ni2": 0.06, "Ni3": -0.03, "Ni4": -0.09, "Ni5": 0.03, "Ni6": 0.06, "Ni7": -0.01, "P1": -0.58, "P2": -0.7, "P3": -0.89, "P4": -0.64}, "mean_basin_volumes_Å3": {"Ca": 11.9, "Ni": 11.9, "P": 16.2}}, "structure": {"cell": {"a": 3.667, "b": 9.126, "c": 10.292}, "sites": [["Ca", "2a", 0, 0.0607, 0], ["Ca", "2a", 0, 0.4379, 0.2154], ["Ni", "2a", 0, 0.0602, 0.6939], ["Ni", "2a", 0, 0.0945, 0.2995], ["Ni", "2a", 0, 0.3042, 0.7939], ["Ni", "2a", 0, 0.4154, 0.52], ["Ni", "2a", 0, 0.6843, 0.4799], ["Ni", "2a", 0, 0.7285, 0.8865], ["Ni", "2a", 0, 0.7474, 0.1207], ["P", "2a", 0, 0.1812, 0.5028], ["P", "2a", 0, 0.4784, 0.9346], ["P", "2a", 0, 0.8134, 0.6834], ["P", "2a", 0, 0.8429, 0.3101]], "relaxed_in": "r²SCAN", "starting_structure": "a measured one from the Crystallography Open Database"}, "ground_state": {"method": "r²SCAN", "program": "our DFT code", "energy_above_hull_meV_per_atom": 0, "magnetic_order": "none"}, "run_times": {"this_property": ["Our DFT code, r²SCAN single point with Bader charges (26 atoms, 264 k-points): 2.2 min on 16 vCPUs (Intel Xeon)."]}}